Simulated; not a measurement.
{"formula": "MgPt3O6", "space_group": "Cmmm", "property": "point defect", "of": {"defect": "Cl on O's site", "site": ["O", "4j", 0, 0.1482, 0.5]}, "method": {"name": "r²SCAN supercell at one k-point, searched from several starting structures in PBEsol, corrected for its size, and set against HSE06's band edges", "program": "VASP 6.6.1, with our DFT code for the band edges and the permittivity, and pydefect 0.10.1 for the correction", "known_error": "Twenty donors' levels were 0.15 eV from measured ones on average, but the seven deeper than 0.1 eV were 0.4 off and the worst 1.4; formation energies were 0.5 eV off for Schottky and Frenkel pairs, nearly all in halides, and a like calculation of neutral oxygen vacancies was 0.8 eV off."}, "notes": ["This method can miss carriers that trap themselves on low-spin Co in its oxides, so it may miss one on Pt here, and a shallow level may in truth be deep.", "A DX centre isn't ruled out, since the search has missed that deep state of charge −1 in other such donors. Only the nearest neighbours are listed, so longer bonds may be left out."], "caution": "Some of these results are doubtful; see the notes after them.", "values": {"host_band_gap_eV": 1.33, "stable_charges": [1, 0], "further_charges_may_be_stable": true, "transition_levels": [{"charges": "+1/0", "above_valence_band_eV": 1.2, "below_conduction_band_eV": 0.13, "kind": "shallow donor"}], "formation_energy_with_fermi_level_at_valence_band_top_eV": {"+1": 2.51, "0": 3.71}, "formation_energy_with_fermi_level_in_mid_gap_eV": 3.18, "growth_for_these_energies": {"chemical_potentials_from_elements_at_0_K_eV": {"Cl": -1.2, "O": -1.08}, "in_equilibrium_with": ["Cl₂ gas at 1000 K and 1 bar", "elemental Pt", "solid Mg₆PtO₈ from our own calculations"]}}, "structure": {"cell": {"a": 7.094, "b": 9.909, "c": 3.187}, "sites": [["Mg", "2a", 0, 0, 0], ["Pt", "2b", 0.5, 0, 0], ["Pt", "4f", 0.25, 0.25, 0.5], ["O", "4j", 0, 0.1482, 0.5], ["O", "8p", 0.2129, 0.3727, 0]], "relaxed_in": "r²SCAN", "starting_structure": "a calculated one from the Materials Project"}, "ground_state": {"method": "r²SCAN", "program": "our DFT code", "energy_above_hull_meV_per_atom": 0, "magnetic_order": "none"}, "notes_on_the_results": {"notes": ["Charges from +1 to −1 were calculated, in a supercell of 80 atoms whose images lie 9.5 Å apart. There, at one k-point, VASP relaxed ten defect structures with PBEsol, and then, with r²SCAN, the best at each charge that the defect held. A relaxation stops, often at its first step in the second functional, once it is predicted to gain under 4 meV more in the first or 8 meV in the second, and that gain is counted. One that runs out of steps may have up to 50 meV left. The size correction (after Kumagai and Oba) uses a static permittivity of 12.2 to 18.6 by axis. Of two sites it is on the one that is lowest at a charge of +1, by 0.51 eV in PBEsol. Its other charges were started only there, and on another site its levels may differ.", "Aligned by the mean electrostatic potential, HSE06's valence-band top lies 0.43 eV below r²SCAN's, and its conduction-band bottom 0.41 eV above r²SCAN's, whose gap is 0.49 eV with the supercell's settings. These values leave out spin–orbit coupling, which narrows the ground state's gap by 0.04 eV. Unless it is said below, a deep level stays put while those edges move, so its depth changes by that edge's shift.", "The level (+1/0) is shallow: no deeper state of its electron was found by a search that began in PBEsol, and a hydrogen-like model with a calculated band mass of 1.9 free-electron masses binds it by roughly 0.13 eV.", "At a charge of +1, it has 2 Pt at 2.25 Å, 2 Mg at 2.45 Å and 4 O at 2.67 Å, where O had 2 Pt at 2.04 Å, 2 Mg at 2.17 Å and 4 O at 2.59 Å.", "By these energies the crystal can't form from O₂ at 1000 K and 1 bar (−1.10 eV for O), so the growth that needs the least of that gas is taken, whether or not it is the best.", "With the Fermi level at the valence-band top, the formation energy is 5.15 eV at a charge of −1. By these runs that charge is never stable, and in a larger cell the defect may not keep it.", "The remaining notes are on the crystal's structure and ground state.", "In our tests on compounds of Rh, Ir, Pd, Pt or Au with oxygen or a halogen, so narrow a gap in r²SCAN was typically 45 to 65% narrower than HSE06's, which may itself be too wide."]}, "run_times": {"this_property": ["Our DFT code, r²SCAN single point (10 atoms, 105 k-points): 5 s on 4 vCPUs (Intel Xeon).", "Our DFT code, HSE06 single point with band energies (10 atoms, 150 k-points, bands at 5 k-points): 49 s on 16 vCPUs (Intel Xeon).", "Our DFT code, r²SCAN single point with band energies (10 atoms, 150 k-points, bands at 4 k-points): 10 s on 4 vCPUs (Intel Xeon).", "Our DFT code, r²SCAN DFPT Γ-point phonons, permittivity and Born charges with their ground state (10 atoms, 336 k-points, 1,344-point k-mesh for the field's response in a reduced basis): 13 min on 16 vCPUs (Intel Xeon).", "pydefect, finite-size charge corrections, 10 runs: 2 to 3 s each on 4 vCPUs (AMD EPYC), summing to 23 s.", "Its runs, timed or not, include those on the perfect crystal, and any on an element, but not those behind its hull of competing phases."]}}